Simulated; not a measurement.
{"material": "R-3m Sb(0001) on Fm-3m TaC(100)", "family": "joints between two conductors", "design": {"substrate": "TaC", "film": "Sb", "fit": 1}, "method": "One abrupt interface between two stoichiometric slabs in vacuum, at 0 K, with the film strained to the substrate. Indices are on the axes of each space group's standard setting. Each crystal was relaxed beforehand in r²SCAN+rVV10 in VASP. The learned potential PET-MAD ranked its faces and endings, and with D3 chose the arrangement, and but for magnetic metals and some other magnets set the film's thinning and inner displacements and each slab's far face, which DFT holds as they are. r²SCAN+rVV10 in our DFT code (PAW, 480 eV, dipole correction) relaxed up to 6 Å on each side of the interface, and the same atoms of each slab alone, for up to three pairs of endings. The values are those of the pair with the highest work of separation less the cost of its two cuts, which is the potential's less what the bare slabs gain in DFT.", "check_against_measurements": {"summary": "The works were compared with published values for 30 pairs. The 6 pairs of solid elements, whose values rest on estimated surface energies, were 0.27 J/m² off (root mean square), but the 24 of a metal on a carbide, nitride or boride, mostly measured as liquid drops and then raised by 28% (the median by which the solid metals' calculated surface energies exceed their liquids' measured surface tensions), were 1.3 J/m² too high on average, and their differences hardly beat predicting none (1.15 against 1.26 J/m²). The work functions of 41 faces, nearly all of elements, were 0.31 eV off, and 0.11 eV too low on average. Works between other compounds, and the distance, are unchecked. About a fifth of the library was added after this comparison: most of its magnets, ordered alloys and semimetals, every crystal of over 24 atoms, and those with Pr, Nd or a noble gas.", "properties": {"work of separation": {"bar": "missed, with an error in a change of 1.18 J/m², against a bar of 0.45 and 1.44 for predicting no change", "least_change_taken_as_resolved": "1.45 J/m²"}, "contact potential": {"bar": "missed, with an error in a change of 0.41 eV, against a bar of 0.30 and 0.82 for predicting no change", "least_change_taken_as_resolved": "0.45 eV"}}}, "warnings": ["Nothing tests how far the two crystals would react in time, or whether this interface could be grown. Other faces, endings or oxygen contents can give very different values."], "caution": "Some of these results are doubtful; see the notes after them.", "substrate": {"formula": "TaC", "space_group": "Fm-3m", "lattice_lengths_A": [4.455, 4.455, 4.455], "face": "(100)", "cells_in_the_ending": 1, "outer_planes_before_relaxing": "TaC, TaC at 2.2 Å", "on_the_relaxed_bare_face": "each element's outermost atom lies at a depth of 0.0 Å for C and 0.2 Å for Ta", "bare_work_function_eV": 3.61}, "film": {"formula": "Sb", "space_group": "R-3m", "lattice_lengths_A": [4.33, 4.33, 11.337], "face": "(0001)", "cells_in_the_ending": 1, "outer_planes_before_relaxing": "Sb, Sb at 1.5 Å", "note": "The lattice lengths are the unstrained crystal's, and the bare levels the strained film's.", "bare_work_function_eV": 4.4}, "fit": "3 cells of Sb(0001) on 5 of TaC(100), with [1-210] along [001], in 49.6 Å² and 84 atoms; the film is strained by +2.9% and −1.0% in the plane and −1.3% along its normal", "values": {"work_of_separation_J_per_m2": 0.78, "shortest_distance_across_A": 2.88, "contact_potential_eV": 0.79}, "standard_errors": {}, "definitions": {"work_of_separation_J_per_m2": "The energy to part the interface into two relaxed slabs, with the film still strained.", "shortest_distance_across_A": "The shortest distance between an atom of the substrate and one of the film.", "contact_potential_eV": "The film's work function less the substrate's, on the bare faces that join."}, "search": ["the learned potential PET-MAD, with D3's dispersion, relaxed 32 placings, and has a work of separation of 0.77 J/m² for this one", "TaC ends, before relaxing and in one cell of its face, in TaC, TaC at 2.2 Å", "Sb ends, before relaxing and in one cell of its face, in Sb, Sb at 1.5 Å"], "other_endings": [], "bonding": "shortest distance across 2.88 Å (Sb–Ta, the film's atom first); contacts within 1.17 times their covalent radii and 0.7 Å of both atoms' shortest: Sb–Ta 8.1 per nm² at 2.88–3.11 Å", "structure": {"cell_A": [[3.15, 3.15, 0.0], [-9.451, 6.301, 0.0], [0.0, 0.0, 40.32]], "symbols": "Ta C Ta C Ta C Ta C Ta C Ta C Ta C Ta C Ta C Ta C Ta C Ta C Ta C Ta C Ta C Ta C Ta C Ta C Ta C Ta C Ta C Ta C Ta C Ta C Ta C Ta C Ta C Ta C Ta C Ta C Sb Sb Sb Sb Sb Sb Sb Sb Sb Sb Sb Sb Sb Sb Sb Sb Sb Sb Sb Sb Sb Sb Sb Sb", "substrate_atoms": 60, "positions_from_the_learned_potential_A": [[-4.72, 7.88, 7.03], [-9.45, 6.3, 6.81], [-6.3, 6.3, 9.17], [-4.72, 7.88, 9.09], [-4.73, 7.88, 11.34], [-3.15, 6.3, 11.34], [-6.29, 6.29, 13.59], [-4.72, 7.87, 13.55], [-4.7, 7.85, 15.76], [-6.3, 6.3, 15.83], [-6.32, 6.32, 17.95], [-4.74, 7.89, 18.1], [-1.57, 4.73, 7.03], [-3.15, 6.3, 6.81], [-3.15, 3.15, 9.17], [-1.57, 4.73, 9.09], [-1.58, 4.73, 11.34], [-0.0, 3.15, 11.34], [-3.16, 3.15, 13.59], [-1.58, 4.72, 13.55], [-1.6, 4.75, 15.77], [-3.15, 3.15, 15.84], [-3.13, 3.12, 17.95], [-1.56, 4.71, 18.1], [-4.72, 4.73, 7.03], [-6.3, 6.3, 6.81], [-3.15, 6.3, 9.17], [-4.72, 4.73, 9.09], [-4.73, 4.73, 11.34], [-3.15, 3.15, 11.34], [-3.14, 6.3, 13.6], [-4.72, 4.73, 13.56], [-4.72, 4.72, 15.79], [-3.15, 6.3, 15.84], [-3.15, 6.29, 17.99], [-4.73, 4.72, 18.14], [-7.87, 7.88, 7.03], [0.0, 3.15, 6.81], [-9.45, 6.3, 9.17], [-7.88, 7.88, 9.09], [1.58, 1.58, 11.34], [-6.3, 6.3, 11.34], [-6.29, 9.44, 13.57], [-7.88, 7.87, 13.53], [-7.86, 7.85, 15.71], [-6.3, 9.44, 15.77], [-0.01, 0.01, 17.84], [1.55, 1.6, 18.01], [-1.57, 1.58, 7.03], [-3.15, 3.15, 6.81], [0.0, 3.15, 9.17], [-1.57, 1.58, 9.09], [-1.58, 1.58, 11.34], [3.15, 3.15, 11.34], [-0.0, 3.16, 13.57], [-1.57, 1.58, 13.52], [-1.59, 1.59, 15.71], [-0.0, 3.15, 15.77], [0.01, 3.14, 17.83], [-1.55, 1.54, 18.0], [-0.17, 0.16, 33.51], [-7.19, 7.18, 32.03], [-4.77, 7.91, 29.73], [-5.49, 5.48, 28.26], [-7.23, 7.22, 26.03], [-4.82, 7.96, 24.54], [-0.27, 0.27, 22.0], [-7.11, 7.11, 20.74], [-5.42, 5.41, 33.51], [-2.99, 6.13, 32.03], [-3.72, 3.71, 29.73], [-1.29, 4.43, 28.26], [-3.03, 6.17, 26.03], [-3.75, 3.74, 24.58], [-5.5, 5.48, 22.45], [-3.11, 6.25, 20.94], [-1.22, 4.36, 33.51], [-1.94, 1.93, 32.03], [0.48, 2.66, 29.73], [-0.24, 0.23, 28.26], [-1.98, 1.97, 26.03], [0.46, 2.68, 24.53], [-1.37, 4.51, 22.42], [-2.26, 2.26, 20.8]], "relaxed_positions_A": [[-4.72, 7.88, 7.03], [-9.45, 6.3, 6.81], [-6.3, 6.3, 9.17], [-4.72, 7.88, 9.09], [-4.73, 7.88, 11.34], [-3.15, 6.3, 11.34], [-6.3, 6.3, 13.61], [-4.72, 7.88, 13.56], [-4.72, 7.87, 15.81], [-6.3, 6.3, 15.81], [-6.3, 6.3, 17.96], [-4.73, 7.88, 18.07], [-1.57, 4.73, 7.03], [-3.15, 6.3, 6.81], [-3.15, 3.15, 9.17], [-1.57, 4.73, 9.09], [-1.58, 4.73, 11.34], [0.0, 3.15, 11.34], [-3.15, 3.15, 13.6], [-1.58, 4.72, 13.55], [-1.59, 4.74, 15.78], [-3.16, 3.15, 15.82], [-3.15, 3.15, 17.96], [-1.57, 4.72, 18.07], [-4.72, 4.73, 7.03], [-6.3, 6.3, 6.81], [-3.15, 6.3, 9.17], [-4.72, 4.73, 9.09], [-4.73, 4.73, 11.34], [-3.15, 3.15, 11.34], [-3.15, 6.3, 13.61], [-4.72, 4.72, 13.56], [-4.73, 4.73, 15.81], [-3.16, 6.31, 15.83], [-3.14, 6.29, 17.98], [-4.72, 4.73, 18.09], [-7.87, 7.88, 7.03], [0.0, 3.15, 6.81], [-9.45, 6.3, 9.17], [-7.88, 7.88, 9.09], [1.58, 1.58, 11.34], [-6.3, 6.3, 11.34], [-6.3, 9.45, 13.6], [-7.88, 7.88, 13.55], [-7.86, 7.86, 15.78], [-6.3, 9.44, 15.82], [-0.02, 0.02, 17.98], [1.56, 1.59, 18.05], [-1.57, 1.58, 7.03], [-3.15, 3.15, 6.81], [0.0, 3.15, 9.17], [-1.57, 1.58, 9.09], [-1.58, 1.58, 11.34], [3.15, 3.15, 11.34], [-0.0, 3.15, 13.61], [-1.57, 1.58, 13.55], [-1.57, 1.57, 15.78], [0.0, 3.15, 15.82], [0.0, 3.15, 17.89], [-1.57, 1.56, 18.01], [0.04, 0.04, 33.69], [-6.98, 7.07, 32.21], [-4.56, 7.8, 29.91], [-5.28, 5.37, 28.44], [-7.02, 7.1, 26.21], [-4.59, 7.82, 24.7], [-0.17, 0.18, 21.08], [-6.79, 6.8, 20.76], [-5.21, 5.29, 33.69], [-2.78, 6.02, 32.21], [-3.51, 3.59, 29.91], [-1.08, 4.32, 28.44], [-2.82, 6.05, 26.21], [-3.53, 3.61, 24.71], [-5.3, 5.36, 22.65], [-2.96, 6.16, 21.09], [-1.01, 4.24, 33.69], [-1.73, 1.82, 32.21], [0.69, 2.54, 29.91], [-0.03, 0.12, 28.44], [-1.77, 1.85, 26.21], [0.67, 2.57, 24.69], [-1.17, 4.46, 22.47], [-2.27, 2.43, 20.72]], "largest_force_eV_per_A": 0.037}, "notes_on_the_results": {"warnings": ["Sb has few states at its Fermi level, which its faces, strain or doping can therefore move, and it's calculated without spin–orbit coupling.", "The joined cell has rearranged, moving an atom of Sb in Sb by 1.4 Å, and another search could end elsewhere."]}, "run_times": ["structure search with the learned potential PET-MAD and D3 (84 atoms): 99 s on 16 vCPUs (AMD EPYC).", "r²SCAN+rVV10 relaxation of a slab in our DFT code, 4 runs (24 to 84 atoms): 31 to 514 s each on 16 vCPUs (AMD EPYC, Intel Xeon).", "r²SCAN+rVV10 single point of a slab in our DFT code (84 atoms): 208 s on 60 vCPUs (Intel Xeon).", "r²SCAN+rVV10 single point of a slab in our DFT code, 2 runs (24 to 60 atoms): 106 to 125 s each on 16 vCPUs (Intel Xeon)."]}